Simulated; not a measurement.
{"formula": "MoN", "space_group": "P6_3/mmc", "property": "thermal expansion", "method": {"name": "the quasi-harmonic approximation to first order (Grüneisen's relation), by finite displacements in r²SCAN", "program": "The DFT code for the forces and stresses, with our own scripts for the phonons and their sums", "known_error": "In our test of r²SCAN on 24 metals, mostly elements, the mean coefficient near 300 K was typically 10% from the measured one, and nine in ten were within 27%, while along an axis r²SCAN and PBEsol differed by up to 7 × 10⁻⁶/K in seven metals, and by 17 in a layered one."}, "notes": ["The phonons are frozen waves at 7 special wavevectors, in supercells of up to 48 atoms, with the crystal pulled and pushed by up to 0.8%.", "The modes and the stiffness are kept as at 0 K, so above 300 K a real crystal's coefficient usually rises further than these do.", "The full quasi-harmonic approximation, which lets the crystal soften as it swells, is no surer than the first order. Here it takes each frequency as a straight line in the strain, which raised its value by 1 to 8% in our test on seven cubic crystals.", "In a metal the axes are much less sure than their mean.", "Left out are defects, melting and other changes of phase, and any anharmonicity beyond the modes' shift with strain.", "The electrons are smeared by 0.25 eV, which weakens any anomaly that comes from the Fermi surface.", "A mean coefficient is over the directions, and at one temperature unless a range is named. The bulk moduli are Reuss's bound. Those at 0 and 300 K are the static lattice's at those temperatures' volumes, so they have only the softening that comes from swelling. The modes are grouped by frequency, and their Grüneisen parameters are weighted by heat capacity. Those, the thermal pressures and any compliances are at the volume of 0 K with zero-point motion, and the mean coefficient is the thermal pressure over three times the modulus there."], "caution": "Some of these results are doubtful; see the notes after them.", "structure": {"cell": {"a": 2.846, "c": 11.391}, "sites": [["Mo", "2a", 0, 0, 0], ["Mo", "2b", 0, 0, 0.25], ["N", "4f", "1/3", "2/3", 0.1301]], "relaxed_in": "r²SCAN", "starting_structure": "a calculated one from the Materials Project"}, "values": {"mean_linear_expansion_at_300_K_1e-6_per_K": 7.3, "expansion_by_axis_at_300_K_1e-6_per_K": {"a": 8.8, "b": 8.8, "c": 4.1}, "thermal_pressure_by_axis_at_300_K_MPa_per_K": {"a": 8.2, "b": 8.2, "c": 6.9}, "compliances_at_0_K_per_TPa": {"S11 + S12": 1.42, "S13": -0.4, "S33": 1.55}, "mean_linear_expansion_by_temperature_1e-6_per_K": {"100 K": null, "200 K": 5.9, "300 K": 7.3, "400 K": 8.0, "500 K": 8.3, "700 K": 8.7, "1000 K": 9.0, "1300 K": 9.1}, "mean_linear_expansion_from_300_to_1000_K_1e-6_per_K": 8.5, "fully_quasi_harmonic_expansion_at_300_K_1e-6_per_K": 7.8, "electrons_part_of_expansion_1e-6_per_K": 0.1, "mean_gruneisen_parameter_at_300_K": 2.45, "mean_frequency_by_half_of_the_modes_cm-1": {"lower": 203, "upper": 517}, "gruneisen_parameter_by_half_of_the_modes": {"lower": 2.8, "upper": 2.0}, "part_of_mean_expansion_by_half_of_the_modes_1e-6_per_K": {"lower": 4.8, "upper": 2.4}, "thermal_pressure_at_300_K_MPa_per_K": 7.9, "zero_point_swelling_percent_of_volume": 0.61, "volume_at_300_K_Å3_per_atom": 10.09, "density_at_300_K_g_per_cm3": 9.05, "static_bulk_modulus_GPa": 369, "bulk_modulus_at_0_K_GPa": 360, "bulk_modulus_at_300_K_GPa": 355, "heat_capacity_at_constant_pressure_at_300_K_J_per_K_mol_atoms": 19.7, "specific_heat_at_300_K_J_per_g_K": 0.358, "electrons_part_of_heat_capacity_J_per_K_mol_atoms": 0.3}, "measured": ["Measured on MoN (P63mc): bulk modulus 360 GPa (polycrystal, ultrasonic velocities).", "Measured on MoN (δ, hexagonal): bulk modulus 345 GPa.", "Measured on MoN (hexagonal delta, P63mc): bulk modulus 335 GPa (powder, synchrotron XRD in diamond-anvil cell).", "Measured on MoN (hexagonal): density 9.18 g/cm³ (theoretical (full) density).", "Measured on MoN (hexagonal): density 9.2 g/cm³ (298 K).", "Measured on MoN (hexagonal): density 9.18 g/cm³ (theoretical density).", "Measured on MoN (P63mc): volume 10.01 Å³/atom (diffraction)."], "ground_state": {"method": "r²SCAN", "program": "dft", "energy_above_hull_meV_per_atom": 47, "magnetic_order": "none"}, "notes_on_the_results": {"notes": ["As a check, a set that samples the zone more coarsely (2 special wavevectors, in supercells of up to 32 atoms) gives a mean coefficient of 6.6 × 10⁻⁶/K and a mean Grüneisen parameter of 2.22. Along an axis the two sets' coefficients differ by up to 1.2 × 10⁻⁶/K. Both sets were chosen by the learned potentials PET-OMAD and PET-OMat, which give 7.4 and 6.6 × 10⁻⁶/K for the mean coefficient, on structures that the potentials relaxed and DFT didn't.", "At 100 K these wavevectors give a mean coefficient of 3.3 × 10⁻⁶/K, which may be far off and isn't counted as a result, since they stand poorly for the lowest modes.", "In the coarser set of wavevectors, the Grüneisen parameters of the groups of modes differ by up to 0.39, and their mean frequencies by up to 4%.", "No mode at these wavevectors has a negative Grüneisen parameter.", "In DFT the crystal passes our test of stability at the wavevectors that give these numbers, near the volume that zero-point motion gives it. It is stable throughout the zone in the learned potentials PET-OMAD and PET-OMat, on structures that the potentials relaxed and DFT didn't. But in the learned potential PET-MAD, which relaxes the structure in place of DFT, the crystal has an imaginary mode of 141i cm⁻¹ at rest or under a slight strain. None of the distortions that DFT tried, frozen in with nothing relaxed, lowers its energy noticeably. If it has a very soft mode after all, so few wavevectors miss what that adds.", "A separate calculation of its harmonic spectrum, by frozen waves, found no imaginary mode at its own wavevectors.", "The remaining notes are on the crystal's structure and ground state.", "Another structure of this formula, a measured one (COD 1532798) in space group P6_3mc, lies 14 meV per atom below the crystal."]}, "run_times": {"this_property": ["The learned potential PET-OMAD, relaxation, and quasi-harmonic phonons in supercells (8-atom unit cell): 87 s on 4 vCPUs (Intel Xeon).", "The learned potential PET-MAD, relaxation, and quasi-harmonic phonons in supercells (8-atom unit cell): 3.1 min on 4 vCPUs (AMD EPYC).", "The learned potential PET-OMat, relaxation, and quasi-harmonic phonons in supercells (8-atom unit cell): 94 s on 4 vCPUs (Intel Xeon).", "The learned potential PET-MAD, search for soft phonons and shears in small supercells, with nothing relaxed (8-atom unit cell, 9 irreducible q-points): 26 s on 4 vCPUs (AMD EPYC).", "The learned potential PET-OMat, search for soft phonons and shears in small supercells, with nothing relaxed (8-atom unit cell, 9 irreducible q-points): 23 s on 4 vCPUs (AMD EPYC).", "r²SCAN single point, 134 runs: from 7 s (16 atoms, 640 k-points) to 2.0 min (48 atoms, 84 k-points) on 16 vCPUs, summing to 1.8 h.", "r²SCAN single point, 13 runs (8 atoms, 1,445 k-points): 7 to 12 s each on 4 vCPUs (AMD EPYC), summing to 1.8 min.", "Together these used 29 vCPU-hours."]}}